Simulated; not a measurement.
{"formula": "AgCdInSe3", "space_group": "Cm", "property": "point defect", "of": {"defect": "Y on Cd's site"}, "method": {"name": "r²SCAN+rVV10 supercell at one k-point, searched from several starting structures in PBEsol, corrected for its size, and set against HSE06's band edges", "program": "VASP 6.6.1, with our DFT code for the band edges and the permittivity, and pydefect 0.10.1 for the correction", "known_error": "Twenty donors' levels were 0.15 eV from measured ones on average, but the seven deeper than 0.1 eV were 0.4 off and the worst 1.4; formation energies were 0.5 eV off for Schottky and Frenkel pairs, nearly all in halides, and a like calculation of neutral oxygen vacancies was 0.8 eV off."}, "notes": ["Charges from +1 to −1 were calculated, in a supercell of 48 atoms whose images lie 10.5 Å apart. There, at one mean-value k-point, away from Γ, VASP relaxed nine defect structures with PBEsol, and then, with r²SCAN+rVV10, the best at each charge that the defect held. A relaxation stops, often at its first step in the second functional, once it is predicted to gain under 4 meV more in the first or 8 meV in the second, and that gain is counted. One that runs out of steps may have up to 50 meV left. The size correction (after Kumagai and Oba) uses a static permittivity of 10.0 to 11.1 by axis, from our DFT code's perturbation theory with r²SCAN. That functional gives this crystal a direct gap of only 0.22 eV, so the permittivity is a rough one, from a coarse k-mesh that avoids the points of high symmetry.", "The remaining notes are on the crystal's structure and ground state.", "r²SCAN+rVV10 puts Cu's and Ag's filled d levels too high, so such a compound's gap is typically 0.6 to 1.1 eV too narrow, and can close."], "caution": "Some of these results are doubtful; see the notes after them.", "values": {"host_band_gap_eV": 0.74, "stable_charges": [1, 0], "transition_levels": [{"charges": "+1/0", "above_valence_band_eV": 0.73, "below_conduction_band_eV": 0.01, "kind": "shallow donor"}], "formation_energy_with_fermi_level_at_valence_band_top_eV": {"+1": 0.74, "0": 1.47}, "formation_energy_with_fermi_level_in_mid_gap_eV": 1.11, "growth_for_these_energies": {"favours_the_defect": "most", "chemical_potentials_from_elements_at_0_K_eV": {"Y": -4.83, "Cd": -1.01}, "in_equilibrium_with": ["the phases into which the crystal would decompose, in its place", "elemental Ag", "solid CdSe from the Materials Project", "solid AgInSe₂ from the Materials Project", "solid YAgSe₂ (structure by analogy)", "solid CdIn₂Se₄ from the Materials Project"]}}, "structure": {"cell": {"a": 14.222, "b": 4.262, "c": 6.125, "beta": 115.62}, "sites": [["Ag", "2a", 0, 0, 0], ["Cd", "2a", 0.3344, 0, 0.3319], ["In", "2a", 0.6626, 0, 0.6458], ["Se", "2a", 0.1652, 0, 0.9042], ["Se", "2a", 0.4988, 0, 0.2459], ["Se", "2a", 0.831, 0, 0.5826]], "relaxed_in": "r²SCAN+rVV10", "starting_structure": "a calculated one, made by putting other elements into a structure from the Materials Project or the Crystallography Open Database and relaxing it with the learned potential PET-OMat"}, "ground_state": {"method": "r²SCAN+rVV10", "program": "our DFT code", "energy_above_hull_meV_per_atom": 14, "magnetic_order": "none"}, "notes_on_the_results": {"notes": ["Aligned by the mean electrostatic potential, HSE06's valence-band top lies 0.35 eV below r²SCAN+rVV10's, and its conduction-band bottom 0.23 eV above r²SCAN+rVV10's, whose gap is 0.16 eV with the supercell's settings. Unless it is said below, a deep level stays put while those edges move, so its depth changes by that edge's shift.", "The level (+1/0) is shallow: no deeper state of its electron was found by a search that began in PBEsol, and a hydrogen-like model with a calculated band mass of 0.09 free-electron masses binds it by roughly 0.011 eV.", "At a charge of +1, it has 4 Se at 2.70 to 2.77 Å, where Cd had 4 Se at 2.61 to 2.68 Å.", "These energies put the crystal 14 meV per atom above its competing phases of other formulas, which is within the functional's error, so it is taken as level with them, which narrows the chemical potentials' range or fixes them.", "At a charge of −1 the extra electrons spread widely from each of the search's usual starting structures that settled in PBEsol, whose conduction band lies too low. So three distorted starting structures were relaxed again at a k-point where that band lies 0.16 eV higher. The lowest structure that kept those electrons localised was relaxed in r²SCAN+rVV10 at the usual k-point, and kept them there too.", "With the Fermi level at the valence-band top, the formation energy is 3.67 eV at a charge of −1. By these runs that charge is never stable, and in a larger cell the defect may not keep it.", "With so narrow a gap in r²SCAN the bands are far from parabolic, so the band mass is rough, and so is a shallow level's depth. Only the nearest neighbours are listed, so longer bonds may be left out."]}, "run_times": {"this_property": ["Our DFT code, r²SCAN single point, 2 runs (6 atoms): 9 s (60 k-points) and 12 s (243 k-points) on 4 vCPUs.", "Our DFT code, r²SCAN single point with band energies, 4 runs (6 atoms, 135 k-points): from 10 s (bands at 5 k-points) to 32 s (bands at 205 k-points) on 4 vCPUs, summing to 80 s.", "Our DFT code, HSE06 single point with band energies, 2 runs (6 atoms, 135 k-points): 2.5 min (bands at 1 k-point) and 3.6 min (bands at 5 k-points) on 16 vCPUs (AMD EPYC).", "Our DFT code, HSE06 single point (6 atoms, 135 k-points): 2.6 min on 16 vCPUs (AMD EPYC).", "Our DFT code, r²SCAN DFPT permittivity and Born charges with their ground state (6 atoms, 48 k-points): 3.6 min on 4 vCPUs (AMD EPYC).", "Our DFT code, r²SCAN DFPT Γ-point phonons with their ground state (6 atoms, 48 k-points): 4.3 min on 16 vCPUs (AMD EPYC).", "pydefect, finite-size charge corrections, 12 runs: 2 to 3 s each on 4 vCPUs, summing to 28 s.", "Its runs, timed or not, include those on the perfect crystal, and any on an element, but not those behind its hull of competing phases."]}}